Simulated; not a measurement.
{"conductor": "CoSi2 (fluorite)", "grain_boundary": "asymmetric 48.2° boundary (5 -7 1)/(-1 -1 1) (Σ15)", "series": ["Asymmetric high-angle grain boundaries in CoSi2 (fluorite)", "The asymmetric 48.2° boundary (5 -7 1)/(-1 -1 1) (Σ15) in cubic conductors"], "method_of_the_energies": "Plane-wave PAW DFT in our DFT code, at 0 K, without vibrations or spin–orbit coupling. The periodic cell has 147 atoms, and two boundaries about 15 Å apart, which an inversion makes alike. r²SCAN relaxed its atoms (to 0.015 eV/Å, on a coarser mesh, and without the program's test for saddles) and its third vector. The energies are single points on a mesh of 32 k-points in the whole zone, in a single layer along the normal, with a Gaussian smearing of 0.15 eV extrapolated to none, and with the search for lower electronic states on. Those in PBEsol and RPBE are on r²SCAN's structures, scaled evenly to each method's own bulk volume. The plane waves fade out smoothly around 510 eV in r²SCAN, 450 eV in PBEsol and 450 eV in RPBE. The boundary's energy is the excess over the perfect crystal, on the same k-points in the plane, so that much of their error cancels.", "method_of_the_resistance": "Landauer transmission at zero bias between two semi-infinite perfect crystals, from plane-wave PAW DFT in our DFT code, in r²SCAN, PBEsol and LAK (the meta-GGA of Lebeda, Aschebrock and Kümmel), all on one structure. The junction's potential comes from a slab of 224 atoms, with about 15 Å or more of each crystal, k-points that span 38 Å or more, a Gaussian smearing of 0.1 eV and no search for lower electronic states. Each crystal's potential comes from a bulk run of its own. The plane waves fade out smoothly around 510 eV in r²SCAN, 390 eV in PBEsol and 570 eV in LAK. The conductance per area, G, is averaged over the electrons' energies at 300 K, with the atoms at rest, and is summed over 82 inequivalent k-points in r²SCAN, on a fixed mesh of 16×10. With G₁ and G₂ the perfect crystals' ballistic conductances, the specific resistance is 1/G − (1/G₁ + 1/G₂)/2, a formula that takes the arriving electrons' directions to be randomised. 1 fΩ m² is 10⁻¹⁵ Ω m². The junction is one boundary of the periodic cell, cut midway to the next on each side, and not relaxed again. The program's second, refined self-consistent run was left out.", "structure_found_by": "Learned potentials only proposed the structures. 4 independent searches, and one more from their best, made 14,583 trials on the learned PET-MAD-XS, many with annealing, that varied the grains' slide and the boundary's number of atoms, and exchanged unlike atoms, at the crystal's own composition. The learned PET-MAD ranked the best, and another learned potential annealed the lowest again. r²SCAN relaxed 19 candidates, and this is the lowest that ended soundly, as the relaxation's mesh ranked them. No larger repeat was tried, and the search kept the boundary to a layer about 10 Å thick.", "tests": "These tests began from our usual meshes, which have a single layer of k-points along the normal. We tested one randomly drawn high-angle boundary in each of nine conductors, in r²SCAN. Grains about 1.7 times as thick changed the energy by at most 3%. Outside MoSi2, they changed the resistance by 4% in Cu and by under 2% in the rest. In six, 18 Å of each crystal in place of 11, and a finer sum over k-points, each changed the resistance by under 1%. MoSi2's changed by 7% with a longer slab and by 2% with a finer sum. Searches twice as long, from other seeds, changed the energy by at most 1.9% for eight boundaries in elemental metals and eight in compounds, but two of their resistances by 5 and 9%. For one boundary each in CoAl, RhAl, IrAl, NiSi and NiSi2, 22 Å of each crystal in place of 15 changed the resistance by at most 0.4%, though a crystal's potential had strayed by up to 0.5 eV. On 15 ordered grain boundaries in 11 conductors, 25 Å of each crystal in the slab changed the resistance by at most 0.5%. As a second code, SIESTA with TBtrans repeated 21 of our smaller general boundaries and faults in PBEsol, on the same structures and by the same formula. Of those, 9 had guests, and all were drawn at random. Our DFT code's whole resistance differed from SIESTA's by a median 0.9%, and by at most 19%.", "lab_check": "We found no usable measurement of the resistance of a boundary or fault in such a compound. On elemental metals' clean boundaries this method missed its lab check, as in earlier studies, since real polycrystals resisted up to several times as much. These energies haven't been compared with measurements.", "geometry": {"chosen": "At random, from the boundaries with unlike planes on the two sides that fit a small periodic cell, are turned by over 15° and lie over 10° from a symmetric one, leaving out those near Σ3 to Σ11. It stands for a general boundary, but isn't a draw from a real film's.", "lower grain": {"plane": "(5 -7 1)", "along_x": "[-1 -1 -2]"}, "upper grain": {"plane": "(-1 -1 1)", "along_x": "[-1 -1 -2]"}, "disorientation_deg": 48.2, "that_smallest_equivalent_rotation's_axis_from_the_boundary's_normal_deg": 39, "sigma": 15, "largest_strain_of_either_grain_in_the_plane_percent": 0.0, "r²SCAN_lattice_constants_A": [5.316, 5.316, 5.316]}, "energy_J_m2": {"r²SCAN": 1.15, "PBEsol": 1.04, "RPBE": 0.93}, "resistance": {"r²SCAN": {"specific_resistance_fOhm_m2": 2.06, "conductance_per_fOhm_m2": 0.3037, "perfect_crystal's_ballistic_conductance_per_fOhm_m2": {"lower grain": 0.8, "upper grain": 0.828}, "percent_of_channels_reflected": {"lower grain": 62.0, "upper grain": 63.3}, "percent_that_must_reflect_for_want_of_a_channel_at_the_same_wavevector_of_this_cell": {"lower grain": 5.0, "upper grain": 8.0}, "change_in_the_resistance_on_every_other_k_point_percent": -0.3}, "PBEsol": {"specific_resistance_fOhm_m2": 1.98, "conductance_per_fOhm_m2": 0.3128, "perfect_crystal's_ballistic_conductance_per_fOhm_m2": {"lower grain": 0.805, "upper grain": 0.837}, "percent_of_channels_reflected": {"lower grain": 61.2, "upper grain": 62.6}, "percent_that_must_reflect_for_want_of_a_channel_at_the_same_wavevector_of_this_cell": {"lower grain": 5.0, "upper grain": 8.0}, "change_in_the_resistance_on_every_other_k_point_percent": -0.1}, "LAK": {"specific_resistance_fOhm_m2": 2.13, "conductance_per_fOhm_m2": 0.2968, "perfect_crystal's_ballistic_conductance_per_fOhm_m2": {"lower grain": 0.796, "upper grain": 0.82}, "percent_of_channels_reflected": {"lower grain": 62.7, "upper grain": 63.8}, "percent_that_must_reflect_for_want_of_a_channel_at_the_same_wavevector_of_this_cell": {"lower grain": 5.0, "upper grain": 7.0}, "change_in_the_resistance_on_every_other_k_point_percent": -0.6}}, "its_range_across_methods_as_percent_of_their_mean": 7.4, "resistivity_that_one_such_boundary_across_a_line_every_10_nm_would_add_uOhm_cm": {"r²SCAN": 20.6, "PBEsol": 19.8, "LAK": 21.3}, "resistance_over_that_of_a_wall_that_scatters_every_electron_at_random": {"r²SCAN": 1.7, "PBEsol": 1.6, "LAK": 1.7}, "copper_by_the_same_methods": {"of": "the same boundary", "specific_resistance_fOhm_m2": {"r²SCAN": 0.229, "PBEsol": 0.229, "LAK": 0.236}, "this_one's_over_that": {"r²SCAN": 9.0, "PBEsol": 8.6, "LAK": 9.0}}, "another_form_of_this_boundary": {"about": "In r²SCAN, the next form, as the relaxation's mesh ranked them.", "energy_J_m2": 1.22, "specific_resistance_fOhm_m2": 3.56}, "the_boundary": {"about": "In r²SCAN, against the perfect crystal with as many atoms. An atom is disturbed if its dozen or so nearest neighbours lie, as a root mean square, over 0.23 Å from their places on either side, where one of the wrong element counts as missing.", "repeat's_area_A2": 61.2, "excess_volume_A3_per_A2": 0.05, "disturbed_atoms_per_nm2": 55.6, "thickness_of_their_layer_A": 6.3, "change_in_pairs_within_2.48_A_per_nm2": {"Si–Si": 8.2, "Si–Co": -14.7, "Co–Co": 0.0}, "shortest_distances_A": {"Si–Si": {"here": 2.31, "in_the_bulk": 2.66}, "Si–Co": {"here": 2.17, "in_the_bulk": 2.3}, "Co–Co": {"here": 2.63, "in_the_bulk": 3.76}}, "roomiest_hole's_distance_to_its_atoms_A": {"here": 2.33, "in_the_bulk": 2.3}}, "structure": {"repeat_in_the_plane_A": [[6.5102, 0.0, 0.0], [3.2551, 9.3966, 0.0]], "lower_crystal": {"fills_the_heights_below_A": 0.0, "vectors_A": [[-6.5102, 0.0, 0.0], [-3.2551, -9.3966, 0.0], [2.1701, -3.0069, 0.6138]], "atoms_A": [["Co", 12.478, 3.195, 0.307], ["Si", 10.308, 3.947, 0.153], ["Si", 5.968, 5.45, -0.153]]}, "atoms_between_A": [["Si", 3.825, 3.957, 0.147], ["Co", 5.986, 3.179, 0.304], ["Si", 1.655, 2.45, 0.46], ["Si", 5.968, 0.929, 0.781], ["Co", 1.635, 0.191, 0.909], ["Si", 7.048, 8.822, 1.08], ["Si", 4.849, 7.339, 1.397], ["Co", 7.016, 6.572, 1.539], ["Si", 2.696, 5.839, 1.688], ["Si", 7.087, 4.312, 1.965], ["Co", 2.77, 3.586, 2.153], ["Si", 4.926, 2.782, 2.308], ["Si", 2.741, 1.318, 2.572], ["Co", 4.887, 0.502, 2.812], ["Si", 3.834, 9.243, 2.91], ["Si", 8.036, 7.659, 3.264], ["Co", 3.72, 6.995, 3.405], ["Si", 5.925, 6.177, 3.496], ["Si", 3.85, 4.713, 3.823], ["Co", 6.063, 3.909, 3.977], ["Si", 1.725, 3.248, 4.127], ["Si", 6.009, 1.66, 4.432], ["Co", 1.703, 0.999, 4.613], ["Si", 3.821, 0.149, 4.789], ["Si", 4.785, 8.124, 5.071], ["Si", 2.657, 6.673, 5.377], ["Co", 6.804, 7.185, 5.391], ["Si", 7.184, 4.972, 5.662], ["Si", 5.024, 3.538, 5.936], ["Co", 2.906, 4.524, 5.975], ["Si", 2.921, 2.184, 6.054], ["Co", 5.005, 1.308, 6.48], ["Si", 0.768, 0.59, 6.564], ["Si", 5.043, 5.893, 6.701], ["Si", 8.091, 8.415, 6.755], ["Co", 3.795, 7.742, 7.277], ["Si", 2.773, 5.839, 8.133], ["Si", 6.078, 7.838, 8.201], ["Si", 5.959, 4.061, 8.247], ["Si", 2.751, 2.12, 8.352], ["Si", 5.878, 0.418, 8.455], ["Co", 1.643, 4.06, 8.779], ["Co", 1.58, 0.239, 8.808], ["Co", 8.237, 7.809, 8.93], ["Co", 4.936, 6.041, 8.932], ["Co", 4.859, 2.24, 9.054], ["Si", 7.106, 5.948, 9.706], ["Si", 3.811, 4.137, 9.72], ["Si", 7.084, 2.217, 9.721], ["Si", 3.753, 0.288, 9.774], ["Si", 3.83, 7.822, 9.835], ["Si", 1.651, 4.078, 11.18], ["Si", 1.628, 0.309, 11.238], ["Si", 4.907, 5.959, 11.262], ["Si", 8.152, 7.818, 11.269], ["Si", 4.887, 2.199, 11.298], ["Co", 7.088, 2.207, 11.983], ["Co", 7.077, 5.934, 11.998], ["Co", 3.8, 4.087, 12.003], ["Co", 3.791, 0.302, 12.023], ["Co", 3.81, 7.844, 12.064], ["Si", 5.982, 4.07, 12.788], ["Si", 5.974, 0.335, 12.791], ["Si", 2.731, 2.204, 12.798], ["Si", 2.725, 5.957, 12.799], ["Si", 5.985, 7.812, 12.803], ["Si", 7.069, 2.198, 14.306], ["Si", 7.069, 5.939, 14.317], ["Si", 3.809, 4.071, 14.318], ["Si", 3.805, 0.305, 14.325], ["Si", 3.808, 7.828, 14.357], ["Co", 5.976, 0.328, 15.087], ["Co", 2.727, 2.192, 15.089], ["Co", 5.981, 4.069, 15.092], ["Co", 2.724, 5.947, 15.094], ["Co", 5.986, 7.811, 15.096]], "upper_crystal": {"fills_the_heights_above_A": 15.475, "vectors_A": [[-3.2551, -1.8793, 0.0], [3.2551, -1.8793, 0.0], [2.1701, 0.0, 3.0689]], "atoms_A": [["Co", 9.236, 5.949, 15.092], ["Si", 7.066, 5.949, 14.324], ["Si", 2.726, 5.949, 12.79]]}}, "run_times": ["r²SCAN relaxation of the bulk, in our DFT code (3 atoms): 9 s on 16 vCPUs (AMD EPYC).", "search for the boundary's low forms, on the learned potentials PET-MAD-XS and PET-MAD, 5 runs: 5,452 to 5,477 s each on 32 vCPUs (AMD EPYC).", "anneals by molecular dynamics, and relaxations with a learned potential, and not DFT, 3 runs (147 to 162 atoms): 449 to 506 s each on one shared H100.", "r²SCAN relaxation of a form of the boundary, in our DFT code, 19 runs (141 to 162 atoms): 10 to 16 s each on one H200.", "r²SCAN single points of the grains' perfect crystals, in our DFT code, 2 runs (3 atoms): 9 to 11 s each on one H200.", "r²SCAN single point of the bicrystal, in our DFT code, 2 runs (147 to 150 atoms): 29 to 40 s each on one H200.", "PBEsol relaxation of the bulk, in our DFT code (3 atoms): 7 s on 16 vCPUs (AMD EPYC).", "PBEsol single point of the bicrystal, in our DFT code (147 atoms): 23 s on one H200.", "PBEsol single points of the grains' perfect crystals, in our DFT code (3 atoms): 9 s on one H200.", "RPBE relaxation of the bulk, in our DFT code (3 atoms): 10 s on 16 vCPUs (AMD EPYC).", "RPBE single point of the bicrystal, in our DFT code (147 atoms): 22 s on one H200.", "RPBE single points of the grains' perfect crystals, in our DFT code (3 atoms): 10 s on one H200.", "r²SCAN transmission in our DFT code, 2 runs (224 to 226 atoms): 63 to 79 s each on one H200.", "PBEsol transmission in our DFT code (224 atoms): 57 s on one H200.", "LAK transmission in our DFT code (224 atoms): 88 s on one H200."]}